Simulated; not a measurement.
{"formula": "Ba2ZrF8", "space_group": "Pnma", "property": "surface energy and band edges", "of": {"face": "(0 0 1)", "termination": "2 F, with F at 0.64 Å beneath it as cut"}, "method": {"name": "r²SCAN on a slab, with HSE06 for the band edges that are marked so", "program": "dft", "known_error": "In our tests on ten faces, ionisation energies were on average 0.4 eV off in HSE06 and 0.8 in r²SCAN, and up to 1.1 and 1.7 too low (MgO), and seven faces' affinities 0.3 and 0.4 eV off on average, and up to 0.9 and 1.2; the surface energy is untested."}, "notes": ["The band edges are the crystal's own, and leave out the face's states in the gap.", "The cut parts a slightly buckled plane of atoms, and a face that ends in the whole plane can have very different values.", "The cut breaks 14.7 Ba–F (2.70 to 2.79 Å) and 3.7 Zr–F (2.24 Å) bonds per nm², besides 7.4 Ba–F (3.34 Å) contacts, for the two new faces together.", "The slab is bare and stoichiometric. A learned potential (PET-OMat) chose its cut and starting positions, from which r²SCAN relaxed it, with its middle held. A reconstruction may have been missed.", "The remaining notes are on the crystal's structure and ground state.", "The gap of a halide in r²SCAN is typically 25 to 35% too narrow, by our tests."], "caution": "Some of these results are doubtful; see the notes after them.", "values": {"surface_energy_J_per_m2": 0.55, "ionisation_energy_eV": 9.01, "electron_affinity_eV": 2.1, "ionisation_energy_hse06_eV": 10.1, "electron_affinity_hse06_eV": 1.64, "gap_at_face_eV": 6.14, "filled_surface_states_above_valence_top_eV": 0.77, "tensile_surface_stress_averaged_over_directions_N_per_m": 0.7, "outer_atoms_move_out_from_slab_middle_A": {"F": -0.1}}, "structure": {"cell": {"a": 9.696, "b": 5.609, "c": 11.921}, "sites": [["Ba", "4c", 0.0547, 0.25, 0.1604], ["Ba", "4c", 0.1389, 0.25, 0.5585], ["Zr", "4c", 0.2574, 0.25, 0.8586], ["F", "4c", 0.3524, 0.25, 0.0254], ["F", "4c", 0.3649, 0.25, 0.692], ["F", "8d", 0.0923, 0.0115, 0.363], ["F", "8d", 0.1428, 0.0153, 0.9621], ["F", "8d", 0.1575, 0.0103, 0.7539]], "relaxed_in": "r²SCAN", "starting_structure": "a calculated one from the Materials Project", "slab": {"atoms": 88, "thickness_A": 23.8, "surface_cell": {"a": 5.61, "b": 9.7, "gamma": 90.0}}}, "ground_state": {"method": "r²SCAN", "program": "dft", "energy_above_hull_meV_per_atom": 0, "magnetic_order": "none"}, "notes_on_the_results": {"notes": ["The gap is wider than any in our tests, so the band edges may be off by more than in those.", "Another cut of this face gives 0.63 J/m²."]}, "run_times": {"this_property": ["The learned potential PET-OMat, first guess at the structure, which DFT may not use (44 atoms): 7 s on 4 vCPUs (AMD EPYC).", "The learned potential PET-OMat, screening and relaxations of candidate slabs, 5 runs: from 7 s (at most 128 atoms) to 12 min (at most 200 atoms, 9 faces) on 16 vCPUs, summing to 25 min.", "r²SCAN relaxation in a fixed cell, 8 runs (cell with vacuum): from 12 s (44 atoms, 6 k-points, 6 steps) to 3.1 min (176 atoms, 4 k-points, 4 steps) on 16 vCPUs, summing to 7.6 min.", "r²SCAN single point, 12 runs: from 12 s (44 atoms, 12 k-points, cell with vacuum) to 2.2 min (132 atoms, 6 k-points, cell with vacuum) on 16 vCPUs, summing to 9.4 min.", "r²SCAN single point, 3 runs (44 atoms): from 34 s to 39 s (both of those: 6 k-points, cell with vacuum) on 4 vCPUs (Intel Xeon), summing to 1.8 min.", "r²SCAN single point with band energies, 4 runs (cell with vacuum): from 71 s (88 atoms, 12 k-points, bands at 18 k-points) to 5.3 min (176 atoms, 6 k-points, bands at 12 k-points) on 16 vCPUs (Intel Xeon), summing to 13 min.", "r²SCAN single point with band energies, 2 runs (44 atoms, bands at 1 k-point): 35 s (8 k-points) and 43 s (18 k-points) on 4 vCPUs (Intel Xeon).", "HSE06 single point with band energies (44 atoms, 8 k-points, bands at 3 k-points): 30 s on 32 vCPUs (Intel Xeon).", "HSE06 single point, 4 runs (cell with vacuum): from 44 s (44 atoms, 6 k-points) to 3.4 min (88 atoms, 6 k-points) on 16 vCPUs, summing to 7.2 min.", "Together these used 17 vCPU-hours.", "These runs were for 4 cuts of its faces together."]}}